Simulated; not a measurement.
{"formula": "Cd4ZnSe5", "space_group": "R3m", "property": "point defect", "of": {"defect": "In on Cd's site", "site": ["Cd", "3a", 0, 0, 0.4018]}, "method": {"name": "DD-RSH-CAM supercell at one k-point, with the atoms held where r²SCAN+rVV10 left them after a search in PBEsol, and corrected for its size", "program": "VASP 6.6.1, with our DFT code for the band gap and the permittivities, and pydefect 0.10.1 for the correction", "known_error": "Seventeen donors' levels were 0.19 eV from measured ones on average, but the six deeper than 0.1 eV were 0.4 off and the worst 1.7."}, "notes": ["Charges from +1 to −1 were calculated, in a supercell of 70 atoms whose images lie 11.2 Å apart. There, at one mean-value k-point, away from Γ, VASP relaxed 14 defect structures with PBEsol, and then, with r²SCAN+rVV10, the best at each charge that the defect held. A relaxation stops, often at its first step in the second functional, once it is predicted to gain under 4 meV more in the first or 8 meV in the second, and that gain is counted. One that runs out of steps may have up to 50 meV left. The size correction (after Kumagai and Oba) uses a static permittivity of 9.7 to 10.1 by axis. Of three sites it is on the one that is lowest at a charge of +1, by 0.01 and 0.03 eV in PBEsol. Its other charges were started only there, and on another site its levels may differ. Of the four sites that Cd has, only three were calculated.", "Only the nearest neighbours are listed, so longer bonds may be left out.", "A shallow level's depth isn't the hybrid's own, since the model takes its mass and permittivity from the study in r²SCAN."], "caution": "The crystal's structure or ground state is in some doubt; see the notes after the results.", "values": {"host_band_gap_eV": 2.08, "stable_charges": [1, 0], "transition_levels": [{"charges": "+1/0", "above_valence_band_eV": 2.06, "below_conduction_band_eV": 0.02, "kind": "shallow donor"}]}, "structure": {"cell": {"a": 4.24, "c": 52.336}, "sites": [["Cd", "3a", 0, 0, 0], ["Cd", "3a", 0, 0, 0.1965], ["Cd", "3a", 0, 0, 0.4018], ["Cd", "3a", 0, 0, 0.5983], ["Zn", "3a", 0, 0, 0.7986], ["Se", "3a", 0, 0, 0.0503], ["Se", "3a", 0, 0, 0.2468], ["Se", "3a", 0, 0, 0.4523], ["Se", "3a", 0, 0, 0.6485], ["Se", "3a", 0, 0, 0.8452]], "relaxed_in": "r²SCAN+rVV10", "starting_structure": "a calculated one from the Alexandria database"}, "ground_state": {"method": "r²SCAN+rVV10", "program": "our DFT code", "energy_above_hull_meV_per_atom": 18, "magnetic_order": "none"}, "notes_on_the_results": {"notes": ["VASP then ran DD-RSH-CAM on three of the defect's structures and on the perfect cell, with the atoms held. Those are the states that were stable in r²SCAN or might become so, and the hybrid hasn't tested any other charge. The valence-band top is the perfect cell's highest level, moved by r²SCAN's step from its k-point to the true top, and the gap of 2.1 eV is DD-RSH-CAM's by our DFT code. DD-RSH-CAM's share of exact exchange falls from 100% at short range to 15% at long range, which is the inverse of the crystal's electronic permittivity, and is half way between at 0.4 Å.", "As the Fermi level rises through the gap, the defect's charge goes from +1 to 0. (+1/0) is shallow: no deeper state of its electron was found, and a hydrogen-like model with a calculated band mass of 0.11 free-electron masses binds it by roughly 0.016 eV. No negative state was found to be stable in the gap.", "Counting from the valence-band top, the study from r²SCAN+rVV10's energies, in HSE06's gap of 1.6 eV, has (+1/0) shallow, about 0.016 eV from the conduction-band bottom by a hydrogen-like model.", "At a charge of +1, it has 4 Se at 2.58 Å, where Cd had 4 Se at 2.63 Å.", "The remaining notes are on the crystal's structure and ground state.", "At its size, the gap in r²SCAN+rVV10 is typically 20 to 40% too narrow, by our tests, and can be under half the real one."]}, "run_times": {"this_property": ["Our DFT code, r²SCAN DFPT permittivity and Born charges with their ground state (10 atoms, 100 k-points, 675-point k-mesh for the density and further k-points of its own for the field's response): 94 s on 16 vCPUs (AMD EPYC).", "Our DFT code, RPA@r²SCAN dielectric matrix at one q-point with its ground state (10 atoms, 4 k-points, 1,133 empty bands, 150 eV screening cutoff): 37 s on 16 vCPUs (Intel Xeon).", "Our DFT code, DD-RSH-CAM single point (10 atoms, 64 k-points): 98 s on 16 vCPUs (Intel Xeon).", "Our DFT code, r²SCAN single point, 2 runs (10 atoms): 15 s (49 k-points) and 31 s (169 k-points) on 4 vCPUs (AMD EPYC).", "Our DFT code, r²SCAN single point with band energies, 2 runs (10 atoms, 49 k-points): 15 s (bands at 3 k-points) and 25 s (bands at 28 k-points) on 4 vCPUs (AMD EPYC).", "Our DFT code, HSE06 single point (10 atoms, 64 k-points): 83 s on 16 vCPUs (Intel Xeon).", "Our DFT code, r²SCAN single point with band energies (10 atoms, 100 k-points, bands at 4 k-points): 15 s on 4 vCPUs (Intel Xeon 6975P-C).", "Our DFT code, r²SCAN DFPT Γ-point phonons, permittivity and Born charges with their ground state (10 atoms, 100 k-points, 200-point k-mesh for the density and further k-points of its own for the field's response): 6.9 min on 4 vCPUs (Intel Xeon Platinum 8488C).", "pydefect, finite-size charge corrections, 19 runs: 2 to 4 s each on 4 vCPUs, summing to 44 s.", "Its runs, timed or not, include those on the perfect crystal, and the semilocal search for the defect's structures."]}}